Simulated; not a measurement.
{"formula": "BaZrO3", "space_group": "Imma", "property": "infrared spectrum", "method": {"name": "r²SCAN, from the harmonic vibrations at Γ and the Born charges", "program": "dft", "known_error": "In our tests of r²SCAN on 200 measured infrared and Raman lines of 41 crystals, half of the frequencies were within 1.6% and nine in ten within 7%, soft ones worst, but no intensity was compared with a measurement."}, "notes": ["By symmetry, the optical modes are 3Ag + 2B1g + 3B2g + 4B3g, seen in Raman spectra alone; 5B1u + 4B2u + 4B3u, seen in infrared spectra alone; and 2Au, seen in neither.", "Only a few kinds of bond are examined in naming a mode's motion, so it may also stretch others.", "The lines are at their harmonic, transverse frequencies. Stability away from Γ wasn't calculated. Intensities are areas, averaged over directions and for a mole of the formula as it's written. A relative one has the largest as 100, and is null where symmetry forbids the line. Brackets give the direction of the field that is absorbed. Only the main shares of the kinetic energy are given.", "The remaining notes are on the crystal's structure and ground state.", "The gap in r²SCAN is typically 20 to 30% too narrow, by our tests."], "caution": "Some of these results are doubtful; see the notes after them.", "structure": {"cell": {"a": 5.946, "b": 8.408, "c": 5.947}, "sites": [["Ba", "4e", 0, 0.25, 0.5], ["Zr", "4a", 0, 0, 0], ["O", "4e", 0, 0.25, 0.0098], ["O", "8g", 0.25, 0.5049, 0.25]], "relaxed_in": "r²SCAN", "starting_structure": "a calculated one from the Open Quantum Materials Database"}, "values": {"infrared_active_lines": 13, "strongest_line_cm-1": 198, "its_intensity_km_per_mol": 1120, "total_intensity_km_per_mol": 6862, "highest_polar_longitudinal_frequency_cm-1": 691, "lines": [{"frequency_cm-1": 5, "symmetry": "B2g", "relative_intensity": null, "raman_active": true, "kinetic_energy": "O 100%"}, {"frequency_cm-1": 6, "symmetry": "B1g", "relative_intensity": null, "raman_active": true, "kinetic_energy": "O 100%"}, {"frequency_cm-1": 32, "symmetry": "Ag", "relative_intensity": null, "raman_active": true, "kinetic_energy": "O 100%"}, {"frequency_cm-1": 101, "symmetry": "B2g", "relative_intensity": null, "raman_active": true, "kinetic_energy": "Ba 99%"}, {"frequency_cm-1": 101, "symmetry": "B3g", "relative_intensity": null, "raman_active": true, "kinetic_energy": "Ba 99%"}, {"frequency_cm-1": 101, "symmetry": "Ag", "relative_intensity": null, "raman_active": true, "kinetic_energy": "Ba 99%"}, {"frequency_cm-1": 105, "symmetry": "B3u (∥ a)", "relative_intensity": 41, "raman_active": false, "kinetic_energy": "Ba 45%, O 43%"}, {"frequency_cm-1": 105, "symmetry": "B2u (∥ b)", "relative_intensity": 40, "raman_active": false, "kinetic_energy": "Ba 45%, O 43%"}, {"frequency_cm-1": 106, "symmetry": "B1u (∥ c)", "relative_intensity": 40, "raman_active": false, "kinetic_energy": "Ba 45%, O 42%"}, {"frequency_cm-1": 198, "symmetry": "B3u (∥ a)", "relative_intensity": 99, "raman_active": false, "kinetic_energy": "Zr 53%, O 41%"}, {"frequency_cm-1": 198, "symmetry": "B2u (∥ b)", "relative_intensity": 100, "raman_active": false, "kinetic_energy": "Zr 54%, O 41%"}, {"frequency_cm-1": 198, "symmetry": "B1u (∥ c)", "relative_intensity": 100, "raman_active": false, "kinetic_energy": "Zr 53%, O 41%"}, {"frequency_cm-1": 200, "symmetry": "B3u (∥ a)", "relative_intensity": 1, "raman_active": false, "kinetic_energy": "O 99%"}, {"frequency_cm-1": 200, "symmetry": "Au", "relative_intensity": null, "raman_active": false, "kinetic_energy": "O 100%"}, {"frequency_cm-1": 202, "symmetry": "B1u (∥ c)", "relative_intensity": 0, "raman_active": false, "kinetic_energy": "O 100%"}, {"frequency_cm-1": 303, "symmetry": "Au", "relative_intensity": null, "raman_active": false, "kinetic_energy": "Zr 100%"}, {"frequency_cm-1": 303, "symmetry": "B1u (∥ c)", "relative_intensity": 0, "raman_active": false, "kinetic_energy": "Zr 100%"}, {"frequency_cm-1": 303, "symmetry": "B2u (∥ b)", "relative_intensity": 0, "raman_active": false, "kinetic_energy": "Zr 100%"}, {"frequency_cm-1": 367, "symmetry": "B2g", "relative_intensity": null, "raman_active": true, "kinetic_energy": "O 99%"}, {"frequency_cm-1": 367, "symmetry": "B3g", "relative_intensity": null, "raman_active": true, "kinetic_energy": "O 99%"}, {"frequency_cm-1": 368, "symmetry": "Ag", "relative_intensity": null, "raman_active": true, "kinetic_energy": "O 99%"}, {"frequency_cm-1": 494, "symmetry": "B3u (∥ a)", "relative_intensity": 64, "raman_active": false, "kinetic_energy": "O 99%", "motion": "stretches Zr–O"}, {"frequency_cm-1": 494, "symmetry": "B2u (∥ b)", "relative_intensity": 64, "raman_active": false, "kinetic_energy": "O 99%", "motion": "stretches Zr–O"}, {"frequency_cm-1": 495, "symmetry": "B1u (∥ c)", "relative_intensity": 64, "raman_active": false, "kinetic_energy": "O 99%", "motion": "stretches Zr–O"}, {"frequency_cm-1": 532, "symmetry": "B1g", "relative_intensity": null, "raman_active": true, "kinetic_energy": "O 100%", "motion": "stretches Zr–O"}, {"frequency_cm-1": 532, "symmetry": "B3g", "relative_intensity": null, "raman_active": true, "kinetic_energy": "O 100%", "motion": "stretches Zr–O"}, {"frequency_cm-1": 799, "symmetry": "B3g", "relative_intensity": null, "raman_active": true, "kinetic_energy": "O 100%", "motion": "stretches Zr–O"}]}, "measured": ["The measured highest infrared-active phonon that isn't an LO mode is 516 cm⁻¹, at room temperature, by infrared reflectivity, on a single crystal, for the crystal whose published structure has space group Pm-3m (Gim et al., arXiv:2206.14042, 2022).", "A measured frequency includes anharmonicity, which a harmonic one leaves out, and a mode that the measurement doesn't see can lie higher."], "ground_state": {"method": "r²SCAN", "program": "dft", "energy_above_hull_meV_per_atom": 0, "magnetic_order": "none"}, "notes_on_the_results": {"notes": ["The second strongest line, at 198 cm⁻¹, is 100% as strong as the strongest, so a small error could make them change places.", "The Born charges, as means over directions and each element's atoms, are 2.71 for Ba, 6.01 for Zr and −2.91 for O. A line's dipole needn't follow from the mean Born charges, since their principal values run from −4.73 to −1.99 for O.", "The lowest vibration at Γ, at 5 cm⁻¹, is too near zero to tell whether the crystal would distort.", "The remaining notes are on the crystal's structure and ground state.", "The crystal's relaxation began in space group Pnma with 20 atoms in the primitive cell, and ended within 0.03 Å of the higher symmetry of space group Imma."]}, "run_times": {"this_property": ["r²SCAN DFPT Γ-point phonons, permittivity and Born charges with their ground state (10 atoms, 4×4×4 k-mesh, further k-points of its own for the field's response): 16 s on 16 vCPUs (AMD EPYC)."]}}